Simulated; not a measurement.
{"formula": "ScSbSe3", "space_group": "R3m", "property": "point defect", "of": {"defect": "Te on Sb's site"}, "method": {"name": "HSE06 supercell at one k-point, with the atoms held where r²SCAN+rVV10 left them after a search in PBEsol, and corrected for its size", "program": "VASP 6.6.1, with our DFT code for the band gap and the permittivities, our DFT code for the step to the valence-band top, and pydefect 0.10.1 for the correction", "known_error": "Twenty donors' levels were 0.13 eV from measured ones on average, but the eight deeper than 0.1 eV were 0.3 off and the worst 1.2. Any check of this hybrid's levels against measurement, here or in the notes, used r²SCAN's step from the supercell's highest filled level to the valence-band top. None was repeated with the hybrid's own step, which is used here. That step is calculated in our DFT code, and is taken to be the same in VASP."}, "notes": ["Charges from +1 to −3 were calculated, in a supercell of 50 atoms whose images lie 10.4 Å apart. There, at one mean-value k-point, away from Γ, VASP relaxed 20 defect structures with PBEsol, and then, with r²SCAN+rVV10, the best at each charge that the defect held. A relaxation stops, often at its first step in the second functional, once it is predicted to gain under 4 meV more in the first or 8 meV in the second, and that gain is counted. One that runs out of steps may have up to 50 meV left. The size correction (after Kumagai and Oba) uses a static permittivity of 12 to 53 by axis.", "Only the nearest neighbours are listed, so longer bonds may be left out.", "The remaining notes are on the crystal's structure and ground state.", "Without spin–orbit coupling, a narrow gap in r²SCAN+rVV10 of a compound of Sb, Te, Hg or Tl can be too wide as well as too narrow.", "With spin–orbit coupling a gap in r²SCAN+rVV10 is usually too narrow, so it needn't be nearer the real one than the gap without."], "caution": "Some of these results are doubtful; see the notes after them.", "values": {"host_band_gap_eV": 1.24, "stable_charges": [1, -3], "transition_levels": [{"charges": "+1/-3", "above_valence_band_eV": 0.31, "below_conduction_band_eV": 0.93}]}, "structure": {"cell": {"a": 3.935, "c": 28.501}, "sites": [["Sc", "3a", 0, 0, 0], ["Sb", "3a", 0, 0, 0.2031], ["Se", "3a", 0, 0, 0.38], ["Se", "3a", 0, 0, 0.6077], ["Se", "3a", 0, 0, 0.8157]], "relaxed_in": "r²SCAN+rVV10", "starting_structure": "a calculated one, made by putting other elements into a structure from the Materials Project or the Crystallography Open Database and relaxing it with the learned potential PET-OMat"}, "ground_state": {"method": "r²SCAN+rVV10", "program": "our DFT code", "energy_above_hull_meV_per_atom": 41, "magnetic_order": "none"}, "notes_on_the_results": {"notes": ["VASP then ran HSE06 on six of the defect's structures and on the perfect cell, with the atoms held. Those are the states that were stable in r²SCAN or might become so, and the hybrid hasn't tested any other charge. The valence-band top is the perfect cell's highest level, moved by HSE06's own step from its k-point to the true top, and the gap of 1.2 eV is HSE06's by our DFT code. These values leave out spin–orbit coupling, which narrows the ground state's gap by 0.26 eV. The step from the perfect cell's highest filled level to the valence-band top is 0.33 eV, by two HSE06 runs in our DFT code on r²SCAN+rVV10's structures: the perfect supercell at its one k-point, and the crystal's own cell on a k-mesh. Having only one k-point shifts that level, usually downwards through the exact exchange, and counting the step from it cancels that error.", "As the Fermi level rises through the gap, the defect's charge goes from +1 to −3. (+1/−3) lies 0.31 eV above the valence-band top and 0.93 eV below the conduction-band bottom. It takes more than one electron at once (negative U), and there the charge 0 lies 0.10 eV higher, −1 lies 0.18 eV higher and −2 lies 0.17 eV higher.", "Counting from the valence-band top, the study from r²SCAN+rVV10's energies, in the same gap, has (+1/−3) at 0.33 eV.", "At a charge of +1, it has 6 Se at 2.68 to 3.04 Å, where Sb had 6 Se at 2.75 to 3.05 Å. At a charge of −3, it has 2 Se at 2.67 to 2.83 Å and 1 Sb at 2.81 Å, where Sb had 6 Se at 2.75 to 3.05 Å (of which 4 Se are now 3.29 to 4.39 Å away), and lies 1.5 Å off the site, and one Se atom has moved 1.1 Å away from the defect's site.", "Not every starting structure settled in the search for a distortion that traps a hole at a charge of −1, so a lower state at a charge of 0 may have been missed.", "The remaining notes are on the crystal's structure and ground state.", "Another structure of this formula, one from Alexandria in space group P2_1/m, lies 14 meV per atom below the crystal."]}, "run_times": {"this_property": ["Our DFT code, r²SCAN single point, 2 runs (5 atoms): 6 s (100 k-points) and 7 s (392 k-points) on 4 vCPUs (AMD EPYC).", "Our DFT code, r²SCAN single point with band energies, 4 runs (5 atoms, 100 k-points): from 7 s (bands at 60 k-points) to 9 s (bands at 19 k-points) on 4 vCPUs (AMD EPYC), summing to 31 s.", "Our DFT code, HSE06 single point with band energies (5 atoms, 121 k-points, bands at 3 k-points): 56 s on 16 vCPUs (AMD EPYC).", "Our DFT code, r²SCAN single point with band energies (5 atoms, 169 k-points, bands at 4 k-points): 7 s on 4 vCPUs (AMD EPYC).", "Our DFT code, r²SCAN DFPT Γ-point phonons, permittivity and Born charges with their ground state (5 atoms, 242 k-points, further k-points of its own for the field's response): 38 s on 16 vCPUs (AMD EPYC).", "pydefect, finite-size charge corrections, 33 runs: 2 to 4 s each on 4 vCPUs, summing to 79 s.", "Our DFT code, HSE06 single point of the perfect supercell for the step to the valence-band top (50 atoms, 1 k-point): 15 s on 16 vCPUs (Intel Xeon).", "Our DFT code, HSE06 single point with band edges for the step to the valence-band top (5 atoms, 192 k-points): 10 s on 16 vCPUs (Intel Xeon).", "Its runs, timed or not, include those on the perfect crystal, and the semilocal search for the defect's structures."]}}